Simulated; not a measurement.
{"formula": "Ca6Mg3Al", "space_group": "P2_1/m", "property": "orbital make-up of the electronic states", "method": {"name": "r²SCAN, with Löwdin's projections of the states", "program": "our DFT code", "known_error": "In our tests on 61 crystals, our DFT code and VASP agreed within 0.05 eV on a centre and 1 point on a share nine times in ten, but another choice of orbitals often changes a share by 10 to 60% of itself, and typically moves a centre by 0.1 eV, or by 0.3 for an early metal's d and 0.7 for a metal's p."}, "notes": ["Our DFT code projects the states on free atoms' orbitals, made orthogonal by Löwdin's method, and our own script averages over energy, so counts and shares are approximate.", "A shell's centre is the mean energy of the middle 80% of its filled states, over all its element's atoms, and its marks are the means around their 10% and 90% points. Its count includes its share of the bonds, so a formally empty shell has one too.", "Energies are from the Fermi level, and states are counted down to −17 eV. A shell may have gaps between its marks, so its centre is a mean and needn't be a level. Weight in a distant band can pull a mark far out, and the centre too.", "Densities of states are of both spins, and are converged to about 5%, except beside narrow peaks and in dips. Those at the Fermi level are averaged over about 0.1 eV, so beside a steep edge they take in its tail.", "The rest of the states lies in shells that aren't named, such as most elements' outer s, or in no orbital, as between the atoms. Most metals' empty p shells aren't projected on, so their neighbours' counts and shares take in part of that weight.", "The empty d shell of Ca is projected on for the shares, and not for the counts.", "The d shell of Ca is wide enough to take in part of the neighbours' states, so its weight at the Fermi level can be too high."], "structure": {"cell": {"a": 9.667, "b": 5.668, "c": 12.387, "beta": 108.79}, "sites": [["Ca", "2e", 0.0209, 0.25, 0.4107], ["Ca", "2e", 0.273, 0.25, 0.9997], ["Ca", "2e", 0.3558, 0.25, 0.3199], ["Ca", "2e", 0.4039, 0.25, 0.6282], ["Ca", "2e", 0.6436, 0.25, 0.1757], ["Ca", "2e", 0.8477, 0.25, 0.8349], ["Mg", "2e", 0.1103, 0.25, 0.7194], ["Mg", "2e", 0.7373, 0.25, 0.5309], ["Mg", "2e", 0.9565, 0.25, 0.1209], ["Al", "2e", 0.5568, 0.25, 0.8918]], "relaxed_in": "r²SCAN", "starting_structure": "a calculated one from the Alexandria database"}, "values": {"filled_shells": {"Al 3p": {"electrons_per_atom": 3.6, "centre_eV": -1.11, "lower_mark_eV": -2.5, "upper_mark_eV": -0.3}}, "states_at_the_fermi_level_per_eV_per_atom": 0.74, "mean_states_per_eV_per_atom_in_ranges_from_the_fermi_level": {"−1.5 to 0 eV": 0.66, "−0.3 to 0 eV": 0.73, "0 to 0.3 eV": 0.75, "0 to 1.5 eV": 0.78}, "shares_at_the_fermi_level_percent": {"Ca 3d": 55, "Al 3p": 10, "the rest": 35}, "states_at_the_fermi_level_per_eV_per_atom_of_its_element": {"Ca 3d": 0.68, "Al 3p": 0.73}}, "ground_state": {"method": "r²SCAN", "program": "our DFT code", "energy_above_hull_meV_per_atom": 51, "magnetic_order": "none"}, "notes_on_the_results": {"notes": ["Within 1.5 eV of the Fermi level the density of states, per eV and atom and averaged over about 0.1 eV, is highest (1.02) at +1.10 eV. Within 1.5 eV of the Fermi level it is lowest (0.42) at the lower end of that range."]}, "run_times": {"this_property": ["Our DFT code, r²SCAN single point with density of states, 2 runs (20 atoms, 72 k-points, 504-point k-mesh for the density of states): 3.0 to 4.1 min each on 16 vCPUs (Intel Xeon).", "Of these, the runs added for the analysis of the shells (methods run: r²SCAN) used 49 vCPU-minutes.", "Of these, the runs added for the analysis of the Fermi level (methods run: r²SCAN) used 66 vCPU-minutes.", "A calculation may also rest on runs that weren't added for it."]}}